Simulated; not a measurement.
{"formula": "SrBiSe3", "space_group": "C2/m", "property": "electric field gradients and quadrupole couplings", "method": {"name": "r²SCAN+rVV10", "program": "dft", "known_error": "In our tests on 74 crystals, 83 quadrupole couplings of various elements lay typically 10% from the measured ones, and within 25% four times in five, though small ones can be far off."}, "notes": ["The gradients are for atoms at rest. Vzz is the tensor's principal value of largest size. A coupling is the size of eQVzz/h, for the isotope's tabulated quadrupole moment Q (Stone, IAEA, INDC(NDS)-0833, 2021, and for Bi arXiv:2503.19488). A site's number counts its element's sites in the structure's order. The gradients are calculated with harder PAW data than usual, which can change the gradients at elements other than Bi by about a tenth.", "Spin–orbit coupling is left out, which can move the gradients at and beside Bi. In our tests it moved some heavy elements' by next to nothing, and Bi's in Bi₂Se₃ by over half.", "The remaining notes are on the crystal's structure and ground state.", "Without spin–orbit coupling, the gap in r²SCAN+rVV10 of a compound of Pb, Bi or Po can be far wider than the real one, as it is in PbTe and Bi₂Te₃.", "With spin–orbit coupling a gap in r²SCAN+rVV10 is usually too narrow, so it needn't be nearer the real one than the gap without."], "values": {"sites": {"Sr": {"Vzz_1e21_V_per_m2": 4.92, "asymmetry": 0.62, "isotope": "87Sr", "quadrupole_coupling_size_MHz": 36.3, "highest_NQR_line_MHz": 5.86}, "Bi": {"Vzz_1e21_V_per_m2": -30.2, "asymmetry": 0.23, "Vzz_axis": "along c (towards a neighbouring Se)", "isotope": "209Bi", "quadrupole_coupling_size_MHz": 308, "highest_NQR_line_MHz": 51.1}, "Se1": {"Vzz_1e21_V_per_m2": -17.4, "asymmetry": 0.66}, "Se2": {"Vzz_1e21_V_per_m2": 27.1, "asymmetry": 0.04}, "Se3": {"Vzz_1e21_V_per_m2": 47.7, "asymmetry": 0.54}}}, "structure": {"cell": {"a": 15.014, "b": 5.698, "c": 8.155, "beta": 113.26}, "sites": [["Sr", "4i", 0.1146, 0, 0.3129], ["Bi", "4i", 0.344, 0, 0.1216], ["Se", "4i", 0.1326, 0, 0.927], ["Se", "4i", 0.3371, 0, 0.4434], ["Se", "4i", 0.4531, 0, 0.8388]], "relaxed_in": "r²SCAN+rVV10", "starting_structure": "a calculated one from the Alexandria database"}, "ground_state": {"method": "r²SCAN+rVV10", "program": "dft", "energy_above_hull_meV_per_atom": 142, "magnetic_order": "none"}, "notes_on_the_results": {"notes": ["By Löwdin's projections, Bi's p orbital along the axis of Vzz holds 0.81 electrons, and the two across it 0.75 each on average. These counts move charge from anions to cations, so they compare only between sites with like neighbours, and to about 0.03 electron. In our tests an imbalance of under 0.2 electron followed the gradient poorly.", "The remaining notes are on the crystal's structure and ground state.", "The crystal lies 142 meV per atom above another structure of this formula, one from the Materials Project in space group P2_12_12_1."]}, "run_times": {"this_property": ["r²SCAN+rVV10 single point with electric field gradients (10 atoms, 135 k-points, 800 eV cutoff): 42 s on 16 vCPUs (Intel Xeon).", "r²SCAN+rVV10 single point (10 atoms, 135 k-points): 19 s on 16 vCPUs (Intel Xeon).", "Together these used 16 vCPU-minutes."]}}